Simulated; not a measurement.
{"formula": "C5H6Br2N2", "space_group": "Cmce", "property": "spin–orbit splittings at the band edges", "method": {"name": "r²SCAN with spin–orbit coupling", "program": "dft", "known_error": "In our tests on 11 semiconductors with no atom heavier than tellurium, r²SCAN's split-off energies were typically 5% under the measured ones (in Carrier and Wei, arXiv:cond-mat/0403409), while its gaps are usually too narrow, and its spin splittings have had only one test against measurement (Sakano et al., arXiv:1205.3005)."}, "notes": ["The bands, and so the gap, were made self-consistent with spin–orbit coupling, with no atom moved.", "The crystal has an inversion, which with time reversal keeps every level twofold, so no band's spins are split.", "Coordinates of k are in the reciprocal axes of the conventional cell.", "The remaining notes are on the crystal's structure and ground state.", "In a crystal of molecules, the gap in r²SCAN+rVV10 was typically 35 to 45% narrower than by G₀W₀ in our tests."], "structure": {"cell": {"a": 6.678, "b": 11.528, "c": 19.419}, "sites": [["C", "8f", 0, 0.1108, 0.0759], ["C", "8f", 0, 0.151, 0.1445], ["C", "8f", 0, 0.1555, 0.6031], ["C", "8f", 0, 0.1896, 0.0231], ["C", "8f", 0, 0.1904, 0.536], ["H", "8f", 0, -0.0052, 0.1936], ["H", "8f", 0, 0.0181, 0.0676], ["H", "8f", 0, 0.1185, 0.247], ["H", "8f", 0, 0.1281, 0.4945], ["H", "8f", 0, 0.1618, 0.9697], ["H", "8f", 0, 0.2045, 0.7055], ["N", "8f", 0, 0.0826, 0.1993], ["N", "8f", 0, 0.2326, 0.655], ["Br", "8f", 0, -0.0016, 0.6283], ["Br", "8f", 0, 0.2109, 0.8266]], "relaxed_in": "r²SCAN+rVV10", "starting_structure": "a measured one from the Crystallography Open Database"}, "values": {"r²SCAN_gap_without_the_coupling_eV": 3.03, "r²SCAN_gap_with_the_coupling_eV": 3.0, "valence_top_at": "near k = (0.01, 0.44, 0)", "conduction_bottom_at": "Γ", "valence_spin_splitting_meV": 0, "valence_spin_splitting_coefficient_α_eV_Å": 0, "conduction_spin_splitting_meV": 0, "conduction_spin_splitting_coefficient_α_eV_Å": 0}, "ground_state": {"method": "r²SCAN+rVV10", "program": "dft", "energy_above_hull_meV_per_atom": 218, "magnetic_order": "none"}, "notes_on_the_results": {"notes": ["Without the coupling, neither edge is a threefold level that lies clear of the other bands, so no split-off energy is given."]}, "run_times": {"this_property": ["r²SCAN single point (60 atoms, 12 k-points): 31 s on 4 vCPUs (Intel Xeon).", "r²SCAN single point (60 atoms, 48 k-points): 13 s on 16 vCPUs (Intel Xeon).", "r²SCAN single point with band energies, 2 runs (60 atoms, 12 k-points): 15 s (bands at 35 k-points) and 19 s (bands at 11 k-points) on 16 vCPUs (Intel Xeon).", "r²SCAN+SOC single point with band energies (60 atoms, 12 k-points, with a search for the band edges over many further k-points): 40 s on 16 vCPUs (Intel Xeon).", "Together these used 25 vCPU-minutes."]}}